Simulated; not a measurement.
{"material": "amorphous P₀.₇Hf₀.₃O₂.₃₅ on 4H-SiC", "family": "amorphous insulators on GaN and silicon carbide", "design": {"channel": "4H-SiC", "host": "P", "guest": "Hf", "share": 0.3, "nitrogen": 0}, "what": "one cell of amorphous P₀.₇Hf₀.₃O₂.₃₅", "formula": "Hf10O75P22", "method": "Quenched from the melt with the learned potential PET-MAD, which also gave the vibrations, and relaxed with its cell in r²SCAN (our DFT code). The gap with vibrations is from one snapshot, so its difference from the gap at rest is noisy. A gap is at Γ. It passes over one filled level for every 20 anions, and up to as many empty ones that are spread over fewer than ten atoms. The optical permittivity is from r²SCAN in VASP.", "check_against_measurements": {"summary": "Barriers for holes were compared with 18 photoemission values from three groups, mostly of simple oxides on GaN. A change of insulator within one group's values was 0.63 eV off, against 1.03 eV for predicting no change, but among the metal oxides alone it was hardly better than predicting no change. Barriers for electrons failed the same check (1.6 eV off, no better than no change), and oxynitrides, the interface's own dipole and the other properties are unchecked.", "properties": {"barrier for holes": {"bar": "missed, with an error in a change of 0.63 eV, where 0.5 was allowed and predicting no change gives 1.03", "least_change_taken_as_resolved": "0.65 eV"}}, "failed": {"barrier for electrons": "an error in a change of 1.63 eV, against a bar of 0.50 and 1.60 for predicting no change"}}, "known_limit": "Against 12 measured cases on GaN and SiC, ten of this method's conduction edges were within about 0.8 eV, as often high as low. MgO's was about 3 eV too low, and that of an oxide of Al and Ti 1.5 eV too high. So a change in the barrier for electrons between insulators was no better than predicting none.", "caveats": ["By our own rule, a cell is partly crystallised if its cations' strongest Bragg peak is over half a perfect crystal's. Glassy ones have 0.15 to 0.4 of it, and some lie between.", "The hybrid's gaps of these glasses can miss those of real films by about 2 eV either way. Silica's is 9.9 eV against a measured 8.9 (Afanas'ev and Stesmans, 2000), and MgO's barriers on GaN are 2.3 eV for holes and 0.1 for electrons, against a measured 1.2 and 2.8 (Supardan and colleagues, 2019)."], "quench_ps": 14.7, "partly_crystallised": false, "density_g_cm3": 3.53, "optical_permittivity_zz": 2.353, "gap_ev": {"r2scan": 5.365, "hse06": 6.586, "dielectric_dependent_pbe0": 9.189, "dielectric_dependent_pbe0_with_vibrations": 8.491}, "cations": {"Hf": {"anions_around": 5.7, "median_bond_angstrom": 2.09}, "P": {"anions_around": 4.0, "median_bond_angstrom": 1.537}}, "largest_force_left_ev_angstrom": 0.047, "structure_from_learned_potential": {"lattice_angstrom": [[12.049, 0.0, 0.0], [0.0, 12.049, 0.0], [0.0, 0.0, 12.049]], "sites_fractional": [["O", 0.6144, 0.553, 0.9388], ["O", 0.1468, 0.5983, 0.5266], ["O", 0.7878, 0.2229, 0.9161], ["O", 0.1604, 0.9176, 0.9448], ["O", 0.2896, 0.8112, 0.5198], ["O", 0.9709, 0.2424, 0.2017], ["O", 0.537, 0.6388, 0.7245], ["O", 0.8503, 0.1012, 0.5973], ["P", 0.5392, 0.4531, 0.9354], ["O", 0.0704, 0.5411, 0.3402], ["P", 0.8184, 0.5936, 0.5632], ["O", 0.8477, 0.7286, 0.5577], ["O", 0.919, 0.2047, 0.4008], ["P", 0.9128, 0.4266, 0.8576], ["P", 0.2413, 0.835, 0.8914], ["O", 0.6121, 0.2012, 0.5507], ["Hf", 0.6536, 0.6887, 0.0415], ["O", 0.3085, 0.706, 0.172], ["O", 0.5071, 0.5676, 0.544], ["O", 0.3858, 0.8582, 0.3364], ["Hf", 0.7687, 0.1875, 0.4752], ["P", 0.3431, 0.9018, 0.4481], ["P", 0.7225, 0.2981, 0.849], ["O", 0.224, 0.4289, 0.4244], ["O", 0.2228, 0.7313, 0.9623], ["O", 0.2795, 0.0945, 0.5908], ["P", 0.9857, 0.1675, 0.2994], ["O", 0.4346, 0.9595, 0.5131], ["O", 0.0017, 0.4692, 0.1575], ["O", 0.7059, 0.4282, 0.1327], ["Hf", 0.8528, 0.3676, 0.1373], ["O", 0.7284, 0.0309, 0.2112], ["O", 0.9298, 0.0468, 0.2635], ["O", 0.05, 0.0696, 0.6524], ["O", 0.7056, 0.5879, 0.623], ["O", 0.4802, 0.129, 0.3687], ["Hf", 0.5579, 0.4619, 0.2003], ["O", 0.3525, 0.2714, 0.4709], ["O", 0.9981, 0.9916, 0.4807], ["Hf", 0.0977, 0.8038, 0.0642], ["O", 0.4744, 0.1821, 0.6894], ["O", 0.2043, 0.5195, 0.1847], ["O", 0.3992, 0.5221, 0.2463], ["P", 0.7598, 0.4424, 0.3915], ["P", 0.0782, 0.5513, 0.2046], ["Hf", 0.4257, 0.1272, 0.5334], ["Hf", 0.1452, 0.0993, 0.5047], ["O", 0.5336, 0.9884, 0.9354], ["O", 0.4492, 0.4609, 0.8475], ["O", 0.2983, 0.4052, 0.619], ["P", 0.923, 0.7834, 0.6482], ["O", 0.5266, 0.7807, 0.9852], ["P", 0.8281, 0.8066, 0.1449], ["P", 0.4691, 0.8946, 0.9754], ["O", 0.8909, 0.4218, 0.9819], ["O", 0.779, 0.0184, 0.41], ["O", 0.7587, 0.2173, 0.1302], ["O", 0.6777, 0.2359, 0.7402], ["O", 0.5471, 0.3761, 0.6566], ["O", 0.9257, 0.5572, 0.8298], ["O", 0.3585, 0.1178, 0.2062], ["O", 0.897, 0.9105, 0.6485], ["P", 0.8184, 0.9893, 0.2964], ["Hf", 0.2121, 0.7229, 0.6353], ["O", 0.6931, 0.2037, 0.3248], ["O", 0.0426, 0.7629, 0.6298], ["O", 0.4907, 0.4214, 0.046], ["O", 0.2509, 0.9856, 0.407], ["O", 0.7942, 0.564, 0.4379], ["O", 0.8266, 0.8644, 0.2723], ["Hf", 0.4286, 0.5084, 0.6871], ["O", 0.0023, 0.3649, 0.8068], ["O", 0.8446, 0.4163, 0.3032], ["O", 0.6033, 0.7612, 0.5551], ["O", 0.154, 0.2694, 0.5318], ["O", 0.6416, 0.4528, 0.3521], ["O", 0.7698, 0.3578, 0.4869], ["O", 0.3036, 0.6141, 0.6983], ["O", 0.6129, 0.3462, 0.899], ["P", 0.9001, 0.6753, 0.8756], ["O", 0.2587, 0.6225, 0.3563], ["O", 0.7902, 0.4013, 0.8029], ["P", 0.2586, 0.3393, 0.5212], ["O", 0.8138, 0.6836, 0.158], ["P", 0.1744, 0.5475, 0.4187], ["O", 0.7256, 0.8472, 0.084], ["O", 0.0002, 0.7218, 0.9305], ["O", 0.7907, 0.6816, 0.9306], ["O", 0.1681, 0.9044, 0.1725], ["O", 0.5631, 0.1395, 0.1754], ["P", 0.458, 0.1805, 0.255], ["P", 0.3053, 0.5994, 0.2294], ["P", 0.5819, 0.6531, 0.6054], ["P", 0.9488, 0.0218, 0.5935], ["O", 0.9115, 0.5349, 0.6118], ["Hf", 0.3139, 0.9506, 0.2135], ["O", 0.4635, 0.304, 0.247], ["O", 0.3654, 0.8728, 0.8899], ["O", 0.4066, 0.9133, 0.0883], ["O", 0.0653, 0.671, 0.1734], ["O", 0.215, 0.8207, 0.7678], ["O", 0.1029, 0.1415, 0.3358], ["P", 0.574, 0.2556, 0.6629], ["O", 0.8785, 0.745, 0.7615], ["P", 0.6864, 0.156, 0.2082], ["O", 0.5829, 0.6184, 0.1648], ["O", 0.9377, 0.8523, 0.1013]]}, "structure_after_r2scan": {"lattice_angstrom": [[11.853, -0.218, -0.051], [-0.218, 11.58, 0.2], [-0.051, 0.2, 12.572]], "sites_fractional": [["O", 0.6027, 0.5499, 0.9172], ["O", 0.1396, 0.624, 0.5091], ["O", 0.7654, 0.1951, 0.9145], ["O", 0.1563, 0.9416, 0.9164], ["O", 0.3246, 0.779, 0.5387], ["O", 0.9804, 0.2455, 0.2275], ["O", 0.5244, 0.6418, 0.7088], ["O", 0.8214, 0.089, 0.5968], ["P", 0.5269, 0.4419, 0.9264], ["O", 0.0823, 0.5786, 0.3213], ["P", 0.8024, 0.586, 0.5643], ["O", 0.8384, 0.725, 0.5707], ["O", 0.9232, 0.1939, 0.4173], ["P", 0.9185, 0.4078, 0.8731], ["P", 0.247, 0.8611, 0.8784], ["O", 0.6109, 0.2121, 0.5522], ["Hf", 0.6421, 0.6934, 0.0069], ["O", 0.3498, 0.7311, 0.1898], ["O", 0.4711, 0.5688, 0.5417], ["O", 0.3423, 0.8767, 0.3533], ["Hf", 0.7594, 0.1806, 0.4675], ["P", 0.3228, 0.8924, 0.4715], ["P", 0.7118, 0.2852, 0.8533], ["O", 0.211, 0.4453, 0.4198], ["O", 0.2345, 0.7585, 0.958], ["O", 0.2748, 0.1161, 0.5861], ["P", 0.9898, 0.1609, 0.3193], ["O", 0.4181, 0.9723, 0.5116], ["O", 0.0301, 0.4727, 0.155], ["O", 0.7156, 0.4205, 0.1341], ["Hf", 0.8696, 0.3705, 0.1488], ["O", 0.7316, 0.0184, 0.2106], ["O", 0.9297, 0.0399, 0.2792], ["O", 0.0251, 0.0766, 0.6574], ["O", 0.6779, 0.5768, 0.596], ["O", 0.4961, 0.1423, 0.37], ["Hf", 0.5656, 0.4578, 0.1862], ["O", 0.3432, 0.2854, 0.4551], ["O", 0.9728, 0.9726, 0.5021], ["Hf", 0.0943, 0.8316, 0.0405], ["O", 0.4721, 0.1749, 0.6832], ["O", 0.2323, 0.5394, 0.1921], ["O", 0.4262, 0.5368, 0.2631], ["P", 0.7681, 0.452, 0.3811], ["P", 0.1016, 0.5693, 0.1934], ["Hf", 0.4226, 0.1429, 0.5266], ["Hf", 0.1285, 0.0923, 0.522], ["O", 0.5515, 0.0257, 0.9217], ["O", 0.431, 0.4464, 0.8454], ["O", 0.2888, 0.4047, 0.6064], ["P", 0.9093, 0.772, 0.666], ["O", 0.535, 0.8052, 0.945], ["P", 0.845, 0.7824, 0.1621], ["P", 0.482, 0.9252, 0.9552], ["O", 0.9079, 0.3958, 0.9934], ["O", 0.7644, 0.0049, 0.4059], ["O", 0.7798, 0.2091, 0.1246], ["O", 0.6774, 0.2416, 0.7369], ["O", 0.539, 0.3811, 0.6603], ["O", 0.9464, 0.5457, 0.8507], ["O", 0.373, 0.0947, 0.2161], ["O", 0.8816, 0.9019, 0.6747], ["P", 0.8142, 0.9754, 0.302], ["Hf", 0.2054, 0.7243, 0.6417], ["O", 0.7145, 0.2044, 0.311], ["O", 0.0317, 0.7523, 0.6588], ["O", 0.489, 0.4141, 0.0388], ["O", 0.2028, 0.9369, 0.4861], ["O", 0.8058, 0.5696, 0.4398], ["O", 0.8274, 0.8479, 0.28], ["Hf", 0.409, 0.5045, 0.69], ["O", 0.9974, 0.341, 0.8162], ["O", 0.8595, 0.4313, 0.302], ["O", 0.5883, 0.7659, 0.539], ["O", 0.1386, 0.2742, 0.5199], ["O", 0.6518, 0.4686, 0.3346], ["O", 0.7677, 0.3565, 0.469], ["O", 0.2757, 0.6013, 0.7099], ["O", 0.5984, 0.3325, 0.8939], ["P", 0.9028, 0.6647, 0.881], ["O", 0.2794, 0.641, 0.3594], ["O", 0.7886, 0.3985, 0.8293], ["P", 0.2472, 0.3453, 0.5083], ["O", 0.8663, 0.6617, 0.1919], ["P", 0.1764, 0.5722, 0.4101], ["O", 0.7364, 0.8059, 0.1002], ["O", 0.9981, 0.7416, 0.9168], ["O", 0.8016, 0.6542, 0.9501], ["O", 0.1865, 0.9172, 0.145], ["O", 0.5735, 0.1406, 0.1767], ["P", 0.4682, 0.1753, 0.2549], ["P", 0.3334, 0.616, 0.2448], ["P", 0.5597, 0.6539, 0.59], ["P", 0.9247, 0.0148, 0.6042], ["O", 0.8812, 0.5192, 0.6278], ["Hf", 0.3366, 0.9181, 0.195], ["O", 0.4637, 0.303, 0.2333], ["O", 0.3687, 0.9186, 0.8812], ["O", 0.4357, 0.9241, 0.0704], ["O", 0.0959, 0.6854, 0.1397], ["O", 0.2295, 0.8339, 0.761], ["O", 0.1061, 0.1267, 0.3557], ["P", 0.5723, 0.2582, 0.6625], ["O", 0.8548, 0.7174, 0.769], ["P", 0.7014, 0.1512, 0.2022], ["O", 0.5792, 0.6173, 0.1276], ["O", 0.9419, 0.8563, 0.1102]]}, "run_times": ["r²SCAN and HSE06 on the channel's crystal in our DFT code (8 atoms): 8 s on 16 vCPUs (Intel Xeon).", "melt, quench and vibrations of the glass with PET-MAD, 6 runs (107 atoms): 994 to 3,502 s each on 4 vCPUs (AMD EPYC, Intel Xeon).", "r²SCAN relaxation of the glass in our DFT code, 6 runs (107 atoms): 301 to 985 s each on 16 vCPUs (AMD EPYC, Intel Xeon).", "levels of the glass in our DFT code, once with HSE06 and twice with dielectric-dependent PBE0, 6 runs (107 atoms): 343 to 1,251 s each on 16 vCPUs (AMD EPYC, Intel Xeon).", "melt and quench of the insulator on the channel with PET-MAD, 10 runs (277 atoms): 511 to 1,901 s each on 16 vCPUs (AMD EPYC, Intel Xeon).", "r²SCAN relaxation of the stack in our DFT code, 10 runs (373 atoms): 292 to 598 s each on 16 vCPUs (Intel Xeon)."]}